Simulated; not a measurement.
{"property": "core-level binding energies and their shifts (XPS)", "surface": "bare AlN(10-10)", "species": "HCOOH (formic acid), adsorbed whole. 1 of its O is bonded to 1 Al of the surface; its C is bonded to 1 N of the surface. It donates 1 hydrogen bond.", "structure_from": "r²SCAN+rVV10 in our DFT code relaxed it, after a search with a learned potential. It's the lowest structure found in which the adsorbate stays whole, but the search also met a lower product of a reaction. In that functional it lies at -2.48 eV from the clean slab and the free adsorbate.", "series": ["Core levels after adsorption of HCOOH on the bare nonpolar faces of hexagonal semiconductors, changing the compound"], "slab": "The slab was cut from the bulk crystal, with 4 bilayers and a bare, relaxed back. The lowest 2 are held. Here its cell has 48 Al, 48 N, 2 O, C and 2 H in all, on 0.93 nm², which makes 1.08 of the added species per nm².", "definition": "A binding energy is the energy that takes one electron out of that atom's core shell, with the other electrons relaxed and the nuclei held, as in the main line of an X-ray photoelectron spectrum (XPS). It counts from the clean face's vacuum level, with the substrate's own lines held where they are on the clean face, as spectra are aligned in practice. A measured spectrum counts from the sample's Fermi level, and so lies several eV lower, so it's the distances between the lines here, the substrate's included, that compare with one. A shift is this line less the other, so that a positive one is a higher binding energy. Its initial-state part is the change in the depth of the shell's Kohn–Sham level without a hole, and its final-state part is the rest, which is negative where the hole is better screened. Satellites, multiplets and vibrations are left out.", "method": "Plane-wave PAW DFT in VASP 6.6.1, in r²SCAN, HSE06 and PBEsol, all on that one structure, with a cutoff of 450 eV, real-space projectors, Gaussian smearing of 0.05 eV, the Γ point, and the Coulomb kernel cut off across the vacuum. The PAW files are Al_GW, N_GW, O, C and H. Each energy is the difference of two self-consistent total energies, with and without the hole (ΔSCF). The hole is spherical and has no spin, and the rest of the core is frozen. The runs have no spin. The electron leaves the slab. Our own classical correction turns the thin slab, with a hole in every cell, into a thick solid with one hole. It treats the hole as a charge in a layered dielectric (after Komsa and Pasquarello, Phys. Rev. Lett. 110, 095505, 2013), whose permittivity is the slab's own answer to a field in r²SCAN. With a hole the bands' fillings are held, with few or no empty bands, so VASP's warnings of too few bands and of their order are expected. The energy is minimised until a step gains under 3 meV, or for at most 16 steps (twice, if those still gain over 30), in PBEsol from the ground state's orbitals, and then in each other functional from the last one's. That aims at the state which grows out of the ground state, though where the hole pulls an empty level down, electrons can drift into it. Charges are Bader's, from critic2, and count the hole's own. They're only a rough guide to a shift, since a hole makes its atom's basin swell, and the border between two atoms of one element moves easily. So a species' gain of Bader electrons overstates what the hole draws from the slab, most of all where its atom is bonded to the surface. A bond here is a distance within about 0.4 Å of the sum of two covalent radii.", "scale": "The calculation gives only differences, so each functional is made to match one measured line of each element, which no shift depends on: O 1s at 539.9 eV in H2O gas (as given by Ozaki et al., 2016); C 1s at 290.84 eV in CH4 gas (as given by Wang and Chong, 2025); Al 2p3/2 at 72.7 eV from the Fermi level in aluminium (as given by Preobrajenski et al., 2021), with HSE06 made to match r²SCAN on AlCl3 gas instead; N 1s at 405.52 eV in NH3 gas (as given by Jana and Herbert, 2023). ", "known_errors": "Our lab check was on OH, water and small molecules on oxides, half of them on TiO₂. r²SCAN missed 14 measured shifts between two lines of one element in one sample by 0.30 eV on average, or 11% of their mean size (HSE06 by 0.31 eV and PBEsol by 0.29 eV), and by 1.1 at most, and had the right sign in 14 of the 14 of 0.2 eV or more. It missed 4 distances between lines of unlike elements by 0.34 eV on average, or 0.16% (HSE06 by 0.26 eV and PBEsol by 0.53 eV), and by 0.5 at most. That met our own marks. It had no case like this one, with such a species on this sort of substrate, so these values' errors may be larger. The scale of Al is set in a metallic crystal, and carries over to other materials less well. On such scales r²SCAN's binding energies of gases were off from measurements by -0.1 to +0.1 eV for Sn, -1.2 to -0.3 eV for Ti, -1.1 to -0.3 eV for Cr, +0.3 to +0.4 eV for Fe and +0.2 to +0.9 eV for Co (at most 0.3%), and no other element was tested. A distance between such a line and another element's has that error too, and shifts between like compounds should be surer. On the molecules by which we chose the PAW files, r²SCAN's shifts differed on average from those of all-electron PySCF, whose whole core relaxes, by 0.03 eV for O (2%; 8 molecules; 0.05 eV in the final-state part alone), 0.05 eV for C (1%; 10 molecules; 0.03 eV in the final-state part alone), 0.15 eV for Al (6%; 6 molecules; 0.09 eV in the final-state part alone) and 0.04 eV for N (1%; 8 molecules; 0.02 eV in the final-state part alone). In tests on a few insulators and semiconductors, a line moved by 0.03 eV on average and 0.16 at most with the holes twice as far apart, at the same coverage (21 holes, in PBEsol); by 0.03 eV on average and 0.10 at most with a thicker slab (9 holes, in PBEsol); by 0.01 eV on average and 0.08 at most with a finer k-mesh (15 holes, in PBEsol); by 0.03 eV on average and 0.13 at most with a cutoff of 600 eV and exact projectors (9 holes, in r²SCAN). Between our thin slabs of one compound, the distance of the substrate's own lines from each other varies by up to about 0.4 eV (0.7 in SrTiO₃). No shift of a surface species from a free molecule was checked against measurements, and such a one also has the error of the face's vacuum level. The lines are for this coverage, and include the field of the species in the other cells. In three PBEsol tests outside metals, a quarter of the coverage moved a line by 0.14 to 0.37 eV, or 14 to 27% of the species' change to the vacuum level. A line also depends on its structure: bonds 0.02 Å shorter moved one molecule's Hf 4f by 0.22 eV.", "substrate": {"about": "Its own lines are of a hole on one atom near the clean slab's middle, which is only 4 Å under its outermost atoms, moved by their initial-state shifts to the mean of that element's atoms there.", "binding_energy_eV": {"Al 2p3/2": {"r²SCAN": 77.53, "HSE06": 77.4, "PBEsol": 77.48}, "N 1s": {"r²SCAN": 401.11, "HSE06": 401.12, "PBEsol": 401.35}}, "electronic_permittivity_in_the_slab's_middle_in_r²SCAN": 4.4, "change_of_the_vacuum_level_from_the_clean_face's_in_r²SCAN_eV": 0.82}, "lines": [{"line": "O 1s", "atom": "O1", "which_is": "O in HCOOH, bonded to C, and to Al of the surface", "atoms_like_it_with_itself": 1, "bond_lengths_ang": {"C": [1.4], "surface Al": [1.76]}, "height_over_the_clean_face's_outermost_heavy_atom_ang": 1.7, "binding_energy_eV": {"r²SCAN": 535.43, "HSE06": 535.37, "PBEsol": 535.57}, "shifts": [{"from": "free HCOOH's O bonded to C", "eV": {"HSE06": -3.51, "PBEsol": -3.39}, "initial-state_part_in_r²SCAN_eV": -1.36, "final-state_part_in_r²SCAN_eV": -2.09}], "in_r²SCAN": {"bader_charge_without_and_with_the_hole_e": [-1.35, -0.75], "species'_gain_of_bader_electrons_with_the_hole": 0.3, "correction_for_the_hole's_images_already_included_eV": 3.54}}, {"line": "C 1s", "atom": "C2", "which_is": "C in HCOOH, bonded to H and 2 O, and to N of the surface", "atoms_like_it_with_itself": 1, "bond_lengths_ang": {"H": [1.1], "O": [1.4, 1.4], "surface N": [1.5]}, "height_over_the_clean_face's_outermost_heavy_atom_ang": 1.5, "binding_energy_eV": {"r²SCAN": 292.62, "HSE06": 292.67, "PBEsol": 292.6}, "shifts": [{"from": "free HCOOH's C bonded to H and 2 O", "eV": {"r²SCAN": -3.1, "HSE06": -3.24, "PBEsol": -2.99}, "initial-state_part_in_r²SCAN_eV": -0.7, "final-state_part_in_r²SCAN_eV": -2.4}], "in_r²SCAN": {"bader_charge_without_and_with_the_hole_e": [1.38, 0.25], "species'_gain_of_bader_electrons_with_the_hole": 0.64, "correction_for_the_hole's_images_already_included_eV": 3.51}}, {"line": "O 1s", "atom": "O3", "which_is": "O in HCOOH, bonded to H and C", "atoms_like_it_with_itself": 1, "bond_lengths_ang": {"H": [0.98], "C": [1.4]}, "hydrogen_bonds": ["donated to N, 2.11 Å from the H"], "height_over_the_clean_face's_outermost_heavy_atom_ang": 2.0, "binding_energy_eV": {"r²SCAN": 536.78, "HSE06": 536.74, "PBEsol": 536.83}, "shifts": [{"from": "free HCOOH's O bonded to H and C", "eV": {"r²SCAN": -3.98, "HSE06": -4.01, "PBEsol": -3.93}, "initial-state_part_in_r²SCAN_eV": -1.99, "final-state_part_in_r²SCAN_eV": -1.99}], "in_r²SCAN": {"bader_charge_without_and_with_the_hole_e": [-1.24, -0.76], "species'_gain_of_bader_electrons_with_the_hole": 0.3, "correction_for_the_hole's_images_already_included_eV": 3.59}}, {"line": "Al 2p3/2", "atom": "Al4", "which_is": "surface Al bonded to 3 N, and to O of the species", "atoms_like_it_with_itself": 1, "bond_lengths_ang": {"N": [1.86, 1.87, 1.92], "species O": [1.76]}, "height_over_the_clean_face's_outermost_heavy_atom_ang": 0.0, "binding_energy_eV": {"r²SCAN": 78.08, "HSE06": 77.97, "PBEsol": 77.99}, "shifts": [{"from": "the substrate's own line", "eV": {"r²SCAN": 0.55, "HSE06": 0.57, "PBEsol": 0.5}, "initial-state_part_in_r²SCAN_eV": 0.23, "final-state_part_in_r²SCAN_eV": 0.32}], "in_r²SCAN": {"bader_charge_without_and_with_the_hole_e": [2.42, 2.74], "correction_for_the_hole's_images_already_included_eV": 3.28}}, {"line": "N 1s", "atom": "N5", "which_is": "surface N bonded to 3 Al, and to C of the species", "atoms_like_it_with_itself": 1, "bond_lengths_ang": {"Al": [1.86, 1.87, 1.92], "species C": [1.5]}, "height_over_the_clean_face's_outermost_heavy_atom_ang": 0.0, "binding_energy_eV": {"r²SCAN": 401.61, "HSE06": 401.65, "PBEsol": 401.85}, "shifts": [{"from": "the substrate's own line", "eV": {"r²SCAN": 0.5, "HSE06": 0.53, "PBEsol": 0.49}, "initial-state_part_in_r²SCAN_eV": 0.0, "final-state_part_in_r²SCAN_eV": 0.5}], "in_r²SCAN": {"bader_charge_without_and_with_the_hole_e": [-1.96, -1.54], "correction_for_the_hole's_images_already_included_eV": 3.32}}], "agreement_of_the_functionals": {"shifts_whose_sign_they_agree_on": 5, "shifts_whose_sign_they_disagree_on": 0, "their_mean_span": "0.11 eV, or 5% of the shifts' mean size"}, "clean_face's_top_atoms'_binding_energies_in_r²SCAN_eV": ["N bonded to 3 Al, 0.0 Å deep: 400.17", "Al bonded to 3 N, 0.2 Å deep: 78.31", "Al bonded to 4 N, 0.8 Å deep: 77.14", "N bonded to 4 Al, 0.8 Å deep: 401.69"], "structure": {"about": "In Å, with z along the outward normal. The atoms with lines are numbered, and the rest of the species and the slab's nearest atoms follow.", "cell_ang": [[10.556, 0.0, 0.0], [-4.685, 8.773, 0.0], [0.0, 0.0, 21.0]], "atoms": ["O1 0.00 0.00 0.00", "C2 -0.51 1.28 -0.26", "O3 -1.77 1.51 0.31", "Al4 0.34 -0.33 -1.70", "N5 -0.54 1.38 -1.75", "H -2.37 0.80 -0.01", "H 0.14 2.05 0.18", "Al 0.58 2.64 -2.54", "N -0.73 -1.57 -2.58", "Al -2.22 1.15 -2.55", "N 1.99 -0.11 -2.55", "N -3.25 -0.10 -1.70", "N 2.19 2.81 -1.72", "N 0.81 2.10 -4.36", "Al -4.54 5.53 -2.50", "N -0.35 4.28 -2.55", "N -1.91 0.65 -4.36", "Al -1.79 7.00 -2.48", "N -3.08 2.82 -2.57", "N -2.89 5.76 -1.74", "Al -2.42 -1.66 -1.91", "Al 1.70 0.43 -4.37", "Al -1.01 -1.02 -4.38", "Al 3.01 1.26 -1.90", "Al -2.07 4.21 -1.91", "Al -0.83 1.90 -5.24"]}, "run_times": ["the ground state of a slab in VASP, in PBEsol and then r²SCAN and then HSE06, with its answer to a field (101 atoms): 476 s on 16 vCPUs (AMD EPYC).", "a core hole of a slab in VASP, in PBEsol and then r²SCAN and then HSE06, 5 runs (101 atoms): 256 to 568 s each on 16 vCPUs (AMD EPYC, Intel Xeon)."]}